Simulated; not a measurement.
{"material": "amorphous Ga₂₄Sb₁₈Se₃₃Te₂₅", "nominal_atomic_percent": {"Ga": 24.0, "Sb": 18.0, "Se": 33.0, "Te": 25.0}, "how_its_cells_were_made": "A learned potential (a NEP) cooled 6 melts of about 100 atoms (starting temperature 1200 K) at 0.7 K/ps, under 0.3 GPa, and another, PET-MAD, annealed them. VASP, in r²SCAN+rVV10 without spin, then relaxed each glass's atoms and volume at 0 K. The melts were cooled under a load, which was chosen to bring six trial glasses near their measured densities. So fast a quench leaves more disorder than a real glass has, and the composition may really crystallise or unmix.", "cell": "Number 3 of 6. One cell's values scatter about the glass's.", "atoms_in_the_cell": {"Ga": 24, "Sb": 18, "Se": 33, "Te": 25}, "structure": {"method": "A learned potential's quench, last relaxed in r²SCAN+rVV10 by our DFT code.", "cubic_cell_side_angstrom": 14.578, "positions_angstrom": {"Ga": [[9.44, 10.41, 4.82], [4.51, 9.48, 3.79], [8.92, 11.17, 11.16], [13.25, 8.99, 4.99], [2.42, 14.33, 8.63], [7.65, 0.43, 11.25], [12.29, 11.95, 2.55], [11.82, 0.99, 2.51], [8.58, 14.33, 14.43], [11.66, 4.86, 10.33], [10.18, 7.92, 11.47], [10.18, 10.96, 14.0], [11.34, 10.71, 8.09], [5.12, 1.62, 8.42], [0.88, 13.09, 11.76], [0.54, 5.13, 12.8], [10.6, 13.99, 5.63], [3.83, 13.88, 5.1], [12.86, 10.43, 11.52], [9.78, 6.64, 4.35], [1.59, 10.87, 3.52], [13.4, 13.19, 8.94], [10.94, 8.33, 1.8], [1.69, 7.02, 5.15]], "Sb": [[4.96, 8.47, 10.43], [4.39, 12.23, 0.72], [12.92, 5.46, 6.63], [6.85, 8.74, 6.99], [0.13, 1.49, 0.49], [10.69, 3.6, 6.41], [2.35, 0.36, 2.08], [7.35, 2.13, 5.03], [3.12, 3.82, 5.28], [2.37, 8.92, 13.42], [4.44, 4.85, 11.82], [2.06, 8.2, 10.63], [14.22, 2.19, 9.12], [4.39, 13.59, 11.54], [4.63, 2.09, 1.76], [9.91, 3.2, 14.3], [7.86, 6.16, 1.19], [2.54, 5.84, 1.46]], "Se": [[1.71, 0.27, 4.56], [11.15, 9.33, 6.15], [0.24, 14.53, 7.51], [12.47, 8.17, 12.03], [13.55, 14.37, 11.01], [3.0, 1.87, 9.61], [8.45, 12.11, 0.52], [3.25, 6.0, 6.62], [0.1, 11.12, 12.88], [1.99, 5.59, 10.83], [11.12, 13.12, 7.98], [0.31, 8.35, 6.54], [12.99, 2.95, 1.72], [5.68, 3.24, 6.69], [2.29, 8.49, 3.26], [11.07, 12.07, 12.02], [13.88, 11.26, 4.31], [2.42, 14.36, 13.1], [12.07, 10.21, 0.81], [8.67, 9.35, 12.87], [13.02, 6.31, 9.04], [4.54, 13.95, 7.43], [3.42, 11.38, 5.05], [12.27, 0.87, 4.86], [12.68, 13.8, 1.12], [2.36, 12.33, 9.97], [7.53, 12.84, 10.22], [10.19, 12.43, 3.74], [7.56, 11.08, 6.08], [8.94, 8.7, 3.16], [9.55, 5.65, 11.05], [9.04, 4.77, 3.05], [7.08, 2.13, 9.7]], "Te": [[4.43, 9.73, 7.97], [0.12, 3.31, 6.57], [5.7, 5.89, 9.6], [5.0, 4.52, 3.13], [4.65, 7.03, 13.66], [5.93, 7.51, 4.66], [10.04, 0.89, 12.51], [5.7, 9.95, 1.6], [9.22, 1.38, 1.89], [13.14, 3.61, 12.18], [4.84, 11.1, 12.76], [11.17, 2.52, 8.99], [10.34, 6.67, 14.51], [7.2, 3.99, 14.1], [0.29, 7.13, 14.49], [0.87, 4.94, 3.64], [13.77, 10.59, 9.03], [5.81, 0.12, 3.53], [12.43, 7.01, 3.46], [9.3, 6.08, 6.86], [1.63, 11.69, 1.13], [8.34, 0.15, 6.69], [6.2, 0.55, 13.46], [9.43, 9.42, 9.3], [2.14, 3.53, 14.31]]}}, "density": {"method": "The volume that VASP's r²SCAN+rVV10 gave after the learned potential's quench.", "known_error": "It was about 4% under the measured density in 32 chalcogenide glasses and films.", "g_per_cm3": 5.18}, "thermal_conductivity": {"method": "Calculated by the harmonic theory of Allen and Feldman, in r²SCAN+rVV10 without spin, by our plane-wave PAW DFT code. That relaxed the cell's atoms again at its volume, to 0.003 eV/Å, and found its force constants by perturbation theory, at 420 eV and Γ. They were interpolated to 4×4×4 wavevectors, with the long-ranged forces of the Born charges. A mode's diffusivity sums its couplings to the others by the heat flux, and we gave that sum's delta function a Gaussian's standard deviation of 0.37 meV, which is four spacings of the lower half of the modes. The modes have Bose–Einstein statistics, and the structure is frozen at every temperature. Anharmonicity, the long free paths of sound waves, any electrons' heat and a film's interfaces are left out.", "known_error": "It usually reads low, and it failed its check on changes. For about 35 chalcogenide glasses and films at room temperature, it gave a median of about 0.75 of the measured value, and 0.6 to 1.15 for eight in ten. Most bulk selenides read about 0.7, as did Ge₂Sb₂Te₅, the best-measured film, while one laboratory's films and two Te-rich glasses mostly read high. It followed the changes among bulk Ge–Ga–Se glasses, but among like tellurides it did worse than assuming none. Other temperatures are unchecked, and many such glasses soften or crystallise below 600 K.", "at_300_k_w_per_m_k": 0.155, "along_x_y_and_z_at_300_k_w_per_m_k": [0.14, 0.155, 0.17], "by_temperature_w_per_m_k": {"100 K": 0.14, "150 K": 0.149, "200 K": 0.152, "250 K": 0.154, "300 K": 0.155, "400 K": 0.156, "500 K": 0.156, "600 K": 0.157}}, "dielectric_response": {"method": "Perturbation theory in r²SCAN+rVV10 by our DFT code, on one shifted k-point, with the ions' part from the harmonic modes at Γ. One soft mode can dominate that part in a cell.", "known_error": "These weren't checked against measurements, and defect levels in a quenched cell's gap can inflate them. In 99 chalcogenide cells the electronic constant was a median 6% above that of a method in VASP, and the static one 9%. In this cell, the program warned that the k-points may be too few for this response.", "electronic_dielectric_constant": 10.1, "static_dielectric_constant": 18.0, "mean_born_charges_e": {"Ga": 2.63, "Sb": 2.45, "Se": -2.04, "Te": -1.59}}, "run_times": ["r²SCAN+rVV10 relaxation, perturbation theory with a field and Allen–Feldman sums in our DFT code (100 atoms): 3,983 s on 16 vCPUs (AMD EPYC)."]}